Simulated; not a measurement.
{"formula": "Ag2MgO4", "space_group": "I4_1/a", "property": "Seebeck coefficient against doping and temperature", "of": {"carriers": "holes"}, "method": {"name": "Boltzmann equation at a constant relaxation time, on HSE06's bands with spin–orbit coupling", "program": "The DFT code and BoltzTraP2 26.3.1", "known_error": "In our only tests with gaps over 1 eV in r²SCAN, on three oxides and TiCoSb, whose gaps reach 2.2 eV, it fell short of all 14 measured coefficients, typically by a third. Our tests had bands that were fitted to HSE06's levels at fewer k-points."}, "notes": ["Each mass is that of one parabolic band with as many holes and the same conductivity or Seebeck coefficient.", "The values without an axis are for grains of all orientations side by side.", "While one sign of carrier conducts, the coefficient depends on how the relaxation time changes with energy, and not on its length. The second set of values has scattering in proportion to the density of states, which in doped crystals missed measurements by more, nearly always falling short, and sometimes had the wrong sign.", "Doping only moves the Fermi level in the static crystal's bands, which is crude at 10²¹ per cm³. Phonon drag and polarons are left out, and whether the crystal can be so doped or so heated isn't calculated.", "The remaining notes are on the crystal's structure and ground state.", "In our tests on oxides and fluorides of Cu or Ag that is beyond divalent, the gap in r²SCAN was typically 45 to 65% narrower than HSE06's, which may itself be too wide."], "caution": "Some of these results are doubtful; see the notes after them.", "values": {"net_doping_per_cm3": [1e+18, 1e+19, 1e+20, 1e+21], "seebeck_coefficient_microvolt_per_K": {"300 K": [704, 506, 311, 143], "600 K": [828, 629, 432, 243], "900 K": [890, 692, 494, 299]}, "seebeck_coefficient_with_scattering_by_density_of_states_microvolt_per_K": {"300 K": [638, 439, 242, 58], "600 K": [747, 548, 351, 160], "900 K": [816, 618, 420, 226]}, "seebeck_coefficient_by_axis_microvolt_per_K": {"a": {"300 K": [739, 541, 346, 174], "600 K": [852, 654, 456, 264], "900 K": [906, 707, 509, 313]}, "c": {"300 K": [669, 471, 274, 97], "600 K": [784, 586, 388, 200], "900 K": [853, 655, 457, 264]}}, "conductivity_over_relaxation_time_1e18_per_ohm_m_s": {"300 K": [0.0088, 0.088, 0.85, 6.5], "600 K": [0.0044, 0.044, 0.44, 3.9], "900 K": [0.0031, 0.031, 0.31, 2.9]}, "conductivity_over_relaxation_time_by_axis_1e18_per_ohm_m_s": {"a": {"300 K": [0.0066, 0.066, 0.65, 5.8], "600 K": [0.0042, 0.042, 0.42, 4.0], "900 K": [0.0033, 0.033, 0.33, 3.2]}, "c": {"300 K": [0.013, 0.13, 1.3, 7.9], "600 K": [0.0048, 0.048, 0.47, 3.9], "900 K": [0.0028, 0.028, 0.27, 2.5]}}, "fermi_level_below_the_valence_band_top_eV": {"300 K": [-0.15, -0.09, -0.03, 0.04], "600 K": [-0.39, -0.27, -0.15, -0.02], "900 K": [-0.64, -0.46, -0.28, -0.1]}, "conductivity_mass_in_electron_masses": {"300 K": [3.2, 3.2, 3.3, 4.3], "600 K": [6.4, 6.4, 6.5, 7.2], "900 K": [9.1, 9.1, 9.1, 9.6]}, "seebeck_mass_in_electron_masses": {"300 K": [5.1, 5.1, 5.1, 5.7], "600 K": [6.7, 6.7, 6.7, 6.9], "900 K": [7.2, 7.2, 7.2, 7.3]}, "highest_power_factor_over_relaxation_time_1e10_W_per_m_K2_s": {"300 K": 13, "600 K": 23, "900 K": 26}, "doping_at_that_power_factor_per_cm3": {"300 K": 8e+20, "600 K": 1e+21, "900 K": 1e+21}, "seebeck_coefficient_at_that_power_factor_microvolt_per_K": {"300 K": 154, "600 K": 243, "900 K": 299}, "gap_of_these_bands_eV": 2.36}, "structure": {"origin_choice": 2, "cell": {"a": 5.626, "c": 10.077}, "sites": [["Ag", "8c", 0, 0, 0], ["Mg", "4b", 0, 0.25, 0.625], ["O", "16f", 0.1757, 0.0654, 0.8303]], "relaxed_in": "r²SCAN", "starting_structure": "a calculated one from the Alexandria database"}, "ground_state": {"method": "r²SCAN", "program": "dft", "energy_above_hull_meV_per_atom": 88, "magnetic_order": "none"}, "notes_on_the_results": {"notes": ["HSE06's levels were calculated at every k-point. A rough fit to them, from r²SCAN's bands, served only to choose the first of those k-points.", "The bands have a gap of 2.36 eV, against a gap of 1.34 eV in r²SCAN with spin–orbit coupling.", "Within 0.3 eV of their top, the valence bands have maxima at a point near k = (0.01, 0.18, 0) (one valley), at a point near k = (0, 0, 0.53) (2 valleys, 0.06 eV lower), at Γ (one valley, shared by 2 bands, 0.08 eV lower), at a point near k = (0.06, 0.61, 0) (4 valleys, 0.14 eV lower) and further off at other points. Here k is in the reciprocal axes of the conventional cell. Valleys with a barrier of under 15 meV between them count as one. Where two bands cross, the interpolation can make the crossing look like a valley.", "The sums count the calculated bands' states within 1.2 eV of the band edges, with BoltzTraP2's limit on the Fermi function's argument (fd._FD_XMAX) set to 60. For the second set, our script finds the mean squared velocity at each energy in bins of 0.005 meV, on up to eight randomly shifted k-meshes.", "BoltzTraP2 interpolated the bands from 118 k-points that symmetry leaves distinct, and misses further points near the edges by about 2 meV. As a check, the sums were repeated with those further points in the interpolation, with other random shifts. That changes the given tables of Seebeck coefficients and conductivities by 2% or less, with a coefficient's size taken as at least 86 μV/K and at most 500.", "The highest power factor is sought among the dopings of 10¹⁷ to 10²¹ per cm³ that give the coefficient the carriers' own sign, and leave the Fermi level within 0.5 eV of the gap. At 600 and 900 K it is still rising at one of those limits."]}, "run_times": {"this_property": ["r²SCAN+SOC single point with band energies, 4 runs (14 atoms, 4×4×4 k-mesh): from 8 s (bands at 6 k-points) to 18 s (bands at 53 k-points) on 16 vCPUs (AMD EPYC), summing to 57 s.", "Gaussian-process model of a hybrid's correction to the bands, 5 runs: 1 to 2 s each on 4 vCPUs (AMD EPYC), summing to 8 s.", "HSE06+SOC single point with band energies, 4 runs (14 atoms, 3×3×3 k-mesh, light settings): from 55 s (bands at 12 k-points) to 72 s (bands at 18 k-points) on 16 vCPUs (AMD EPYC), summing to 4.2 min.", "HSE06+SOC single point with band energies, 3 runs (14 atoms, 3×3×3 k-mesh, light settings): from 2.3 min (bands at 25 k-points) to 4.0 min (bands at 67 k-points) on 16 vCPUs (Intel Xeon), summing to 10 min.", "BoltzTraP2, band interpolation and Boltzmann transport, 2 runs (14 atoms, 14 bands): 21 s (118 irreducible k-points) and 23 s (146 irreducible k-points) on 4 vCPUs (AMD EPYC).", "BoltzTraP2, band interpolation and search for valleys (14 atoms, 14 bands, 118 irreducible k-points): 3 s on 4 vCPUs (AMD EPYC).", "Together these used 4.1 vCPU-hours."]}}